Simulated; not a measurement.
{"formula": "Sr2MnSnO6", "space_group": "Fm-3m", "property": "magnetic ground state among collinear orders", "method": {"name": "r²SCAN+U (U = 1.7 eV on Mn)", "program": "dft", "known_error": "On oxides and halides with a U in our tests, it told rightly whether a magnet has a net moment or is an antiferromagnet in 158 of 184, missed measured ordered moments by 0.3 μB on average, and gave an order to 10 of 11 that really have none. Its competing phases and elements may have used any of our builds. Put on one zero, their energies agreed within 0.13 meV per atom in nine of ten, but about one magnetic run in fifty ended in another state."}, "notes": ["The moments are spins alone, and a site's is that within a sphere whose radius is about 0.4 of its atom's shortest bond.", "The values with spin–orbit coupling rest on a further run, with no atom moved and the spins started along c. All the others leave it out.", "In our tests on oxides, the gap in r²SCAN with a U missed measured ones by 0.5 eV on average, and was about as often too wide as too narrow."], "caution": "Some of these results are doubtful; see the notes after them.", "values": {"magnetic_order": "antiferromagnetic", "kind_of_order_is_decided_in_this_method": true, "net_moment_μB_per_formula_unit": 0.0, "site_moments_μB": {"Mn": [2.58, -2.58]}, "with_spin_orbit": {"sizes_of_spin_moments_μB": {"Mn": 2.57}}, "without_it_on_the_same_k_points": {"sizes_of_spin_moments_μB": {"Mn": 2.58}}, "list_of_orders": [{"order": "the ground state's order (spins opposed in 2/3 of the Mn–Mn pairs at 5.55 Å)", "energy_meV_per_magnetic_atom": -9.9}, {"order": "spins opposed in half of the Mn–Mn pairs at 5.55 Å", "energy_meV_per_magnetic_atom": -8.1}, {"order": "parallel spins", "energy_meV_per_magnetic_atom": 0}, {"order": "no moments", "energy_meV_per_magnetic_atom": 3275}]}, "structure": {"cell": {"a": 7.855}, "sites": [["Sr", "8c", 0.25, 0.25, 0.25], ["Mn", "4a", 0, 0, 0], ["Sn", "4b", 0.5, 0.5, 0.5], ["O", "24e", 0.2416, 0, 0]], "relaxed_in": "r²SCAN+U (U = 1.7 eV on Mn)", "starting_structure": "a calculated one from the Materials Project"}, "ground_state": {"method": "r²SCAN+U", "program": "dft", "energy_above_hull_meV_per_atom": 41}, "notes_on_the_results": {"notes": ["By their coarse meshes of k-points, the list's energies can be several meV off.", "Spins are opposed in 2/3 of the Mn–Mn pairs at 5.55 Å and in none at 7.86 Å. The spins form alternating (100) layers, 3.9 Å apart.", "This is the lowest state found from four collinear starts. The list's distances and energies, per Mn, are from rougher runs with fewer k-points, on the structure relaxed from parallel spins. With the full k-points, and relaxed only where that promised a gain, this state lies 9.9 meV per Mn below parallel spins. Relaxing this order promised next to no gain, so its structure is the one to which the parallel start relaxed. In the list, the state at +3275 is a metal."]}}